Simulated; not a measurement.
{"formula": "Pd12PtSn3", "space_group": "P4/mmm", "property": "plasma frequency and Fermi velocity", "method": {"name": "r²SCAN", "program": "The DFT code and BoltzTraP2 26.3.1", "known_error": "In our tests on 28 metals, its plasma frequencies missed the measured ones by 13% in the median and were mostly too high, most of all in the magnets Fe and FeSn, at 1.7 and 2.6 times the measured."}, "notes": ["BoltzTraP2 interpolated the bands from 3750 irreducible k-points. The sums over the Fermi surface are at 300 K, without spin–orbit coupling. The plasma frequency is Drude's, unscreened. All electrons are taken to have one mean free path λ, which isn't calculated. Correlations that make electrons heavier are left out."], "values": {"plasma_frequency_eV": 2.46, "rms_fermi_velocity_1e5_m_per_s": 2.97, "resistivity_times_mean_free_path_1e-16_ohm_m2": 28.5, "lowest_plasma_frequency_eV": 2.04, "highest_plasma_frequency_eV": 2.64, "resistivity_times_mean_free_path_along_best_axis_1e-16_ohm_m2": 25.3, "resistivity_times_mean_free_path_along_worst_axis_1e-16_ohm_m2": 37.9}, "structure": {"cell": {"a": 3.996, "c": 15.78}, "sites": [["Pd", "1a", 0, 0, 0], ["Pd", "1b", 0, 0, 0.5], ["Pd", "2g", 0, 0, 0.2471], ["Pd", "4i", 0, 0.5, 0.123], ["Pd", "4i", 0, 0.5, 0.3728], ["Pt", "1c", 0.5, 0.5, 0], ["Sn", "1d", 0.5, 0.5, 0.5], ["Sn", "2h", 0.5, 0.5, 0.2456]], "relaxed_in": "r²SCAN", "starting_structure": "a calculated one from the Alexandria database"}, "ground_state": {"method": "r²SCAN", "program": "dft", "energy_above_hull_meV_per_atom": 18, "magnetic_order": "none"}, "notes_on_the_results": {"notes": ["The plasma frequency is 2.64 eV in the ab plane and 2.04 along c, with a root mean square of 2.46. On their own k-mesh, these sums have 0.41 states per eV and atom at the Fermi level.", "The resistivity times λ is 25.3 × 10⁻¹⁶ Ω m² in the ab plane and 37.9 along c, with a harmonic mean of 28.5."]}, "run_times": {"this_property": ["r²SCAN single point with band energies, 18 runs (16 atoms, 196 k-points): from 17 s (bands at 98 k-points) to 88 s (bands at 546 k-points) on 16 vCPUs, summing to 14 min.", "BoltzTraP2, band interpolation and Boltzmann transport, 5 runs (16 atoms): from 3 s (11 bands, 44 irreducible k-points) to 15 s (12 bands, 1,356 irreducible k-points) on 4 vCPUs (AMD EPYC), summing to 31 s.", "BoltzTraP2, band interpolation and Boltzmann transport (16 atoms, 12 bands, 3,750 irreducible k-points): 1.9 min on 32 vCPUs (AMD EPYC).", "Together these used 4.7 vCPU-hours."]}}